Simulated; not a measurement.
{"formula": "YCd2", "space_group": "P6/mmm", "property": "Bader charges", "method": {"name": "r²SCAN, with Bader's analysis of the density", "program": "our DFT code", "known_error": "In our tests on over 100 crystals, our DFT code's and VASP's mean charges of an element differed by 0.01 e in the median, and by about 0.3 e at most, in perchlorates, where our DFT code's match a calculation with all the electrons."}, "notes": ["A Bader charge is not an oxidation state: in a salt it's usually smaller, and in an alloy it also counts how the atoms share the space.", "Our own script averages the atoms' charges, and gives any maximum of the density on a bond between two like atoms of a non-metal or metalloid to those atoms.", "Electrons between the atoms, as in an electride, count as an atom's unless the density has a maximum there."], "caution": "The crystal's structure or ground state is in some doubt; see the notes after the results.", "values": {"mean_charges_e": {"Y": 1.55, "Cd": -0.77}, "mean_basin_volumes_Å3": {"Y": 18.2, "Cd": 27.4}}, "structure": {"cell": {"a": 4.896, "c": 3.514}, "sites": [["Y", "1a", 0, 0, 0], ["Cd", "2d", "1/3", "2/3", 0.5]], "relaxed_in": "r²SCAN", "starting_structure": "a measured one from the Crystallography Open Database"}, "ground_state": {"method": "r²SCAN", "program": "our DFT code", "energy_above_hull_meV_per_atom": 0, "magnetic_order": "ferromagnetic", "kind_of_order_is_decided_in_this_method": false}, "notes_on_the_results": {"notes": ["The remaining notes are on the crystal's structure and ground state.", "The crystal's relaxation began in space group P-3m1 with 3 atoms in the primitive cell, and ended within 0.03 Å of the higher symmetry of space group P6/mmm.", "Learned potentials relaxed some other structures of this formula and put them higher, and DFT didn't calculate them, so one may still be lower.", "The magnetic order is undecided, since the lowest states are too close to rank with confidence. DFT often gives a metal weak moments that the real one lacks, so this one's may not be real."]}, "run_times": {"this_property": ["Our DFT code, r²SCAN single point with Bader charges (3 atoms, 3,648 k-points, spin-polarised): 60 s on 4 vCPUs (AMD EPYC)."]}}